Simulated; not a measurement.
{"property": "hyperfine couplings of a paramagnetic defect, as ESR and ENDOR would see them", "host": "β-Si₃N₄", "formula": "Si3N4", "defect": "Hf on a site of Si next to Si on a site of N", "symbol": "Hf_Si–Si_N", "charge": -2, "spin_S": "1/2", "lies_on": "site 2 of N's 2 kinds (3 Si at a mean 1.74 Å in the crystal)", "method": "Every coupling is calculated by DFT, and not measured, in the plane-wave PAW program VASP 6.6.1 (a patched build), with the tensors as in Szász, Hornos, Marsman and Gali (Phys. Rev. B 88, 075202). Each is under its method's name: the screened hybrid HSE06; DD-PBE0, an unscreened hybrid with a share of 1/ε∞ = 0.248 of exact exchange (with ε∞ from r²SCAN in our DFT code); the meta-GGA r²SCAN; or the GGA PBEsol. With less exact exchange a trapped carrier tends to spread further. The cell has 168 sites, on r²SCAN's lattice from our DFT code, with the Γ point alone, a cutoff of 400 eV and the PAW files Hf_sv, N and Si_GW. The starting structure and the spin came from an earlier search over sites, shapes and spins, in r²SCAN and HSE06 in our DFT code. HSE06 relaxed it at that spin, aiming at forces under 0.05 eV/Å. Each method was then made self-consistent at that one structure and spin, from HSE06's orbitals. The contact term includes VASP's perturbative term for the core's polarisation at N, which VASP finds with a GGA's potential in every method. It leaves out the frozen core's polarisation at Hf and Si. No quadrupole coupling is given for Hf, as the field gradient there depends too much on the PAW file or on spin–orbit coupling. The calculation is scalar-relativistic, with no spin–orbit coupling, and so has no g shift and no orbital term. It has no vibrations either. Nuclear spins, moments and abundances are from EasySpin's table, after Stone (IAEA INDC(NDS)-0658 and 0650).", "lab_check": "For nuclei other than transition-metal guests' own, the method passed its check against 73 measured couplings of 45 centres: HSE06's median error in a coupling's size was 7%, with 65 within 30%. DD-PBE0's was 7%, r²SCAN's 10% and PBEsol's 19%. HSE06's median error in 16 measured quadrupole couplings' sizes was 8%, and 58 of 71 centres had the point group of their source's model. Signs weren't checked, and many of the measured values were read from abstracts or from others' tables. Another 8 measured centres have no finished calculation.", "known_error": "In tests in HSE06 on a few centres, the largest coupling of the atom with the most spin changed by up to 7% in a cell twice as large (5 centres, in SiC, AlN, Si₃N₄ and HfO₂), by up to 3% with a higher cutoff and finer grids (9 centres), and by under 1% when relaxed further (10). In the first two of those tests, weaker couplings changed by up to 11% and 6%. All of those were at the Γ point. For five more centres in smaller cells of InGaZnO₄, In₂O₃ and ZnO, three of them at a mean-value point, the higher cutoff and finer grids changed none by over 4%. In narrower gaps the spin reaches further, and the errors are larger: for Se⁺ in Si, in PBEsol, 512 sites on a mesh changed the nearest Si's coupling by about 20%, and a weaker one by over a factor of two. Each PAW file was tested on a few small radicals or free ions, against all-electron X2C in PySCF in the same functional, with the coupling's operator by our own code. Each isotope below has VASP's error in a for the worst test with s-like spin, and for the worst with pure p or d spin, whose a comes from polarisation alone, where there was such a test. Those errors are percentages of the all-electron HSE06 value, and a positive one lies on the side away from zero. With p or d spin, much of r²SCAN's and PBEsol's difference from HSE06 in a is this error in the core's treatment, so b and the atoms' spins compare the functionals more fairly. The field gradients weren't tested in that way. Quadrupole couplings of B, Zn, Ga, Ge and In may be somewhat off. Searching 61 defects again, with three times the random moves, found a lower state at 7 of their 183 stable charges (4%).", "definitions": "Couplings are for H = S·A·I, with the state's whole spin S, and include the sign of the isotope's magnetic moment. The isotropic part a is the contact term. The axial part b is half of the dipolar principal value of largest size, so an axial tensor has a + 2b along its axis and a − b across it. At g = 2, 28.0 MHz splits a line by 1 mT. Vzz is the electric field gradient's principal value of largest size, and η is |Vxx − Vyy|/|Vzz|. In the methods other than HSE06, b and Vzz are from the principal values whose axes lie nearest to HSE06's. An atom's spin is the net spin, in electrons, of all the space that is nearer to it than to any other atom, so a vacancy's is shared among its neighbours. The parts by angular momentum are those within its PAW sphere, which misses much of a diffuse orbital and can take in some of a neighbour's. Places are in Å from the defect's middle. They and the axes are in the Cartesian frame of the primitive cell below. A small v is a vacancy.", "structure_in_HSE06": {"in_words": "One Hf lies 0.42 Å from a 4-fold site of Si, with 4 N at 2.07 to 2.93 Å and 2 Si at 2.56 to 2.65 Å. One Si lies between the sites, with 3 N at 2.21 to 2.79 Å, 3 Si at 2.39 to 2.82 Å and 1 Hf at 2.78 Å. A 3-fold site of N is empty, 1.34 Å from the Hf and 2.02 Å from the Si. Those two atoms are 2.78 Å apart. A host's atom between the sites, with an empty site beside it, has sometimes just swung aside, with its bonds whole.", "atoms_as_element_x_y_z_spin": ["Hf -0.64 0.52 -1.00 0.17", "Si 1.27 -0.39 0.81 0.31", "Si -0.62 0.83 1.64 0.17", "Si -0.52 -1.86 -0.03 0.01", "N -0.59 -0.30 -2.90 0.01", "N 0.81 1.99 -1.25 0.00", "N -2.14 1.95 -1.22 0.01", "N 0.38 -2.27 1.55 0.00"]}, "spin_on_all_atoms_by_element": {"HSE06": {"Hf": 0.17, "N": 0.27, "Si": 0.56}, "DD-PBE0": {"Hf": 0.17, "N": 0.27, "Si": 0.56}, "r²SCAN": {"Hf": 0.17, "N": 0.28, "Si": 0.55}, "PBEsol": {"Hf": 0.17, "N": 0.29, "Si": 0.54}}, "isotopes": {"²⁹Si": {"I": "1/2", "γ/2π_MHz/T": -8.465, "natural_abundance_percent": 4.6832, "tests_on_radicals": {"with s-like spin": {"all_electron_a_in_HSE06_MHz": -416, "VASP's_error_percent": {"HSE06": 1, "r²SCAN": -5, "PBEsol": 2}}, "with pure p spin": {"all_electron_a_in_HSE06_MHz": -145, "VASP's_error_percent": {"HSE06": 3, "r²SCAN": -15, "PBEsol": 8}}, "VASP's_error_in_b_in_HSE06_percent": -1}}, "¹⁷⁷Hf": {"I": "7/2", "γ/2π_MHz/T": 1.728, "Q_barn": 3.37, "natural_abundance_percent": 18.6, "tests_on_radicals": {"with pure d spin": "none", "with s-like spin": {"all_electron_a_in_HSE06_MHz": 511, "VASP's_error_percent": {"HSE06": 10, "r²SCAN": 10, "PBEsol": 12}}, "VASP's_error_in_b_in_HSE06_percent": -7}}, "¹⁴N": {"I": "1", "γ/2π_MHz/T": 3.078, "Q_barn": 0.02044, "natural_abundance_percent": 99.632, "tests_on_radicals": {"with s-like spin": {"all_electron_a_in_HSE06_MHz": 127, "VASP's_error_percent": {"HSE06": 2, "r²SCAN": 13, "PBEsol": 5}}, "with pure p spin": {"all_electron_a_in_HSE06_MHz": 26.2, "VASP's_error_percent": {"HSE06": 6, "r²SCAN": 67, "PBEsol": 22}}, "VASP's_error_in_b_in_HSE06_percent": 3}}}, "about_the_shells": "No symmetry was imposed on the runs. The approximate point group has those of the crystal's operations that keep the nearby atoms within 0.07 Å (0.2 Å in a flexible network, if its bonds match), and the main spins and their couplings within 15%, in HSE06 or on a mesh if one was run. Spins and tensors are averaged over it, since the supercell and its k-point often have less symmetry than the defect. Where they split like nuclei by more than that, the group found is too low. A shell is the nuclei of one element that lie about as far from the defect's middle and whose principal values match within about 5% of the largest, by symmetry or by chance. Its values are their mean, and its place, neighbours and axis are those of one of them. Only the defect's own atoms, those with the most spin and the most strongly coupled are given, and none that lies nearly as close to the defect's image in the next cell. The values are for one frozen structure, whose spin can be gathered on fewer atoms than ESR finds. A real centre that hops or tunnels between like distortions shows their average, and one on another of the host's sites may differ.", "approximate_point_group": "C1", "shells": [{"nucleus": "²⁹Si", "count": 1, "role": "the defect's own and the one with the most spin in HSE06", "place_Å": "1.27 -0.39 0.81", "neighbours": "1 N at 2.21 Å and 2 Si at 2.39 to 2.46 Å", "spin_on_each_atom": {"HSE06": 0.312, "DD-PBE0": 0.313, "r²SCAN": 0.304, "PBEsol": 0.269}, "spin_in_its_sphere_in_HSE06": {"s": 0.003, "p": 0.146, "d": 0.001}, "axial_b_MHz": {"HSE06": -51.5, "DD-PBE0": -51.7, "r²SCAN": -51.0, "PBEsol": -42.8}, "principal_values_in_HSE06_MHz": [-101, 57.9, 50.2], "axis_of_b_in_HSE06": "0.73 -0.42 -0.54"}, {"nucleus": "¹⁷⁷Hf", "count": 1, "role": "the defect's own", "place_Å": "-0.64 0.52 -1.00", "from_the_nearest_atom_with_the_most_spin_Å": 2.78, "neighbours": "4 N at 2.07 to 2.93 Å", "spin_on_each_atom": {"HSE06": 0.168, "DD-PBE0": 0.166, "r²SCAN": 0.174, "PBEsol": 0.171}, "spin_in_its_sphere_in_HSE06": {"s": 0.002, "p": 0.005, "d": 0.107}, "isotropic_a_MHz": {"HSE06": 66.0, "DD-PBE0": 66.2, "r²SCAN": 67.9, "PBEsol": 49.4}, "axial_b_MHz": {"HSE06": 8.5, "DD-PBE0": 8.63, "r²SCAN": 7.93, "PBEsol": 7.65}, "principal_values_in_HSE06_MHz": [83.0, 59.0, 56.0], "axis_of_b_in_HSE06": "-0.45 0.24 0.86"}, {"nucleus": "²⁹Si", "count": 1, "place_Å": "-0.62 0.83 1.64", "from_the_nearest_atom_with_the_most_spin_Å": 2.39, "neighbours": "3 N at 1.78 to 1.83 Å and 1 Si at 2.39 Å", "spin_on_each_atom": {"HSE06": 0.172, "DD-PBE0": 0.173, "r²SCAN": 0.168, "PBEsol": 0.153}, "spin_in_its_sphere_in_HSE06": {"s": -0.001, "p": 0.032, "d": 0.028}, "isotropic_a_MHz": {"HSE06": 15.4, "DD-PBE0": 14.8, "r²SCAN": 11.0, "PBEsol": -14.1}, "axial_b_MHz": {"HSE06": -14.5, "DD-PBE0": -14.5, "r²SCAN": -14.4, "PBEsol": -11.7}, "principal_values_in_HSE06_MHz": [32.5, 27.2, -13.6], "axis_of_b_in_HSE06": "0.80 -0.10 0.60"}, {"nucleus": "¹⁴N", "count": 1, "place_Å": "-2.06 1.91 1.75", "from_the_nearest_atom_with_the_most_spin_Å": 4.16, "neighbours": "3 Si at 1.70 to 1.81 Å", "spin_on_each_atom": {"HSE06": 0.054, "DD-PBE0": 0.054, "r²SCAN": 0.054, "PBEsol": 0.048}, "spin_in_its_sphere_in_HSE06": {"s": 0.007, "p": 0.026}, "isotropic_a_MHz": {"HSE06": 20.4, "DD-PBE0": 20.5, "r²SCAN": 21.5, "PBEsol": 16.7}, "core's_part_of_a_in_HSE06_MHz": -1.75, "axial_b_MHz": {"HSE06": 2.15, "DD-PBE0": 2.17, "r²SCAN": 2.22, "PBEsol": 1.84}, "principal_values_in_HSE06_MHz": [24.7, 18.3, 18.2], "axis_of_b_in_HSE06": "-0.50 0.58 0.64", "quadrupole_coupling_eQVzz/h_MHz": {"HSE06": -2.25, "DD-PBE0": -2.26, "r²SCAN": -2.21, "PBEsol": -2.07}, "η_in_HSE06": 0.1}, {"nucleus": "¹⁴N", "count": 1, "place_Å": "2.83 -2.61 0.14", "from_the_nearest_atom_with_the_most_spin_Å": 2.79, "neighbours": "3 Si at 1.74 to 1.75 Å", "spin_on_each_atom": {"HSE06": 0.048, "DD-PBE0": 0.048, "r²SCAN": 0.049, "PBEsol": 0.045}, "spin_in_its_sphere_in_HSE06": {"s": 0.004, "p": 0.025}, "isotropic_a_MHz": {"HSE06": 11.1, "DD-PBE0": 11.1, "r²SCAN": 12.5, "PBEsol": 9.65}, "core's_part_of_a_in_HSE06_MHz": -1.89, "axial_b_MHz": {"HSE06": 2.09, "DD-PBE0": 2.1, "r²SCAN": 2.21, "PBEsol": 1.88}, "principal_values_in_HSE06_MHz": [15.3, 9.05, 8.95], "axis_of_b_in_HSE06": "-0.48 0.87 0.11", "quadrupole_coupling_eQVzz/h_MHz": {"HSE06": -2.38, "DD-PBE0": -2.39, "r²SCAN": -2.35, "PBEsol": -2.15}, "η_in_HSE06": 0.11}, {"nucleus": "²⁹Si", "count": 1, "place_Å": "-0.52 -1.86 -0.03", "from_the_nearest_atom_with_the_most_spin_Å": 2.46, "neighbours": "3 N at 1.75 to 1.87 Å and 1 Si at 2.46 Å", "spin_on_each_atom": {"HSE06": 0.008, "DD-PBE0": 0.008, "r²SCAN": 0.007, "PBEsol": 0.017}, "spin_in_its_sphere_in_HSE06": {"s": -0.001, "p": -0.001}, "isotropic_a_MHz": {"HSE06": 8.7, "DD-PBE0": 8.57, "r²SCAN": 5.93, "PBEsol": 6.23}, "axial_b_MHz": {"HSE06": -0.96, "DD-PBE0": -0.95, "r²SCAN": -1.25, "PBEsol": -1.2}, "principal_values_in_HSE06_MHz": [10.2, 9.17, 6.78], "axis_of_b_in_HSE06": "0.23 -0.29 0.93"}, {"nucleus": "²⁹Si", "count": 1, "place_Å": "-1.82 3.60 1.65", "from_the_nearest_atom_with_the_most_spin_Å": 5.11, "neighbours": "4 N at 1.70 to 1.75 Å", "spin_on_each_atom": {"HSE06": 0.01, "DD-PBE0": 0.01, "r²SCAN": 0.01, "PBEsol": 0.011}, "spin_in_its_sphere_in_HSE06": {"s": 0.001, "p": 0.002, "d": 0.003}, "isotropic_a_MHz": {"HSE06": -6.14, "DD-PBE0": -6.1, "r²SCAN": -7.21, "PBEsol": -7.75}, "axial_b_MHz": {"HSE06": -1.02, "DD-PBE0": -1.02, "r²SCAN": -1.12, "PBEsol": -1.11}, "principal_values_in_HSE06_MHz": [-8.18, -5.3, -4.94], "axis_of_b_in_HSE06": "-0.59 -0.42 0.69"}, {"nucleus": "¹⁴N", "count": 1, "place_Å": "0.67 2.12 1.69", "from_the_nearest_atom_with_the_most_spin_Å": 2.73, "neighbours": "3 Si at 1.70 to 1.83 Å", "spin_on_each_atom": {"HSE06": 0.027, "DD-PBE0": 0.027, "r²SCAN": 0.027, "PBEsol": 0.027}, "spin_in_its_sphere_in_HSE06": {"s": 0.001, "p": 0.015}, "isotropic_a_MHz": {"HSE06": 2.57, "DD-PBE0": 2.56, "r²SCAN": 3.18, "PBEsol": 2.78}, "core's_part_of_a_in_HSE06_MHz": -1.21, "axial_b_MHz": {"HSE06": 1.42, "DD-PBE0": 1.42, "r²SCAN": 1.49, "PBEsol": 1.34}, "principal_values_in_HSE06_MHz": [5.41, 1.23, 1.07], "axis_of_b_in_HSE06": "-0.17 0.98 -0.04", "quadrupole_coupling_eQVzz/h_MHz": {"HSE06": -2.29, "DD-PBE0": -2.3, "r²SCAN": -2.28, "PBEsol": -2.1}, "η_in_HSE06": 0.3}], "agreement_between_methods": {"about": "Each is against HSE06. The overlap is 1 − Σ|s − s′|/Σ(|s| + |s′|) over all atoms, and is 1 where their spins are the same. The counts and the mean are over the shells above that have a principal value of 5 MHz or more in HSE06, and the mean is of the changes' sizes, in the principal value whose axis lies nearest to that of HSE06's largest. DD-PBE0 has nearly HSE06's share of exact exchange in this host, so their agreement is little test.", "DD-PBE0": {"overlap_of_the_atoms'_spins": 1.0, "shells_with_the_same_sign_of_a": "8 of 8", "same_strongest_shell": true, "mean_change_in_the_largest_principal_value_percent": 1}, "r²SCAN": {"overlap_of_the_atoms'_spins": 0.98, "shells_with_the_same_sign_of_a": "7 of 8", "same_strongest_shell": true, "mean_change_in_the_largest_principal_value_percent": 13}, "PBEsol": {"overlap_of_the_atoms'_spins": 0.93, "shells_with_the_same_sign_of_a": "6 of 8", "same_strongest_shell": true, "mean_change_in_the_largest_principal_value_percent": 26}}, "host_crystal": {"space_group": "P6_3/m", "primitive_cell_Å": ["0.0000 0.0000 -2.9061", "3.8027 -6.5865 0.0000", "-7.6055 0.0000 0.0000"], "supercell_matrix": [[0, 2, 1], [0, 1, -1], [-4, -1, 0]], "nearest_image_Å": 13.2}, "run_times": ["a rough start in PBEsol or PBEsol+U, an HSE06 relaxation, and the couplings in HSE06 and then in the three other methods, in VASP (168 atoms): 3,631 s on 16 vCPUs (AMD EPYC)."]}